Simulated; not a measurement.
{"what": "the Si 2p and N 1s XPS lines at a defect", "defect": "a dangling bond on Si, backed by three N", "place": "2.4 Å into the amorphous Si₃N₄ from interface 2, Si₃N₄ under SiO₂", "stack": "SiO₂ on Si₃N₄ (model 2)", "series": ["XPS lines: the dangling bonds of one stack, in a stack of SiO₂ on Si₃N₄ (model 2)"], "model": "The clean cell has 264 atoms and is 11.3 × 11.3 Å in the plane. It repeats 14 Å of amorphous Si₃N₄ and 12 Å of amorphous SiO₂, with no vacuum. The two glasses are one small, fully bonded network, of about 2.8 g/cm³ in the nitride and 2.3 in the oxide. 11% of the nitride's atoms are H, which its band edges and permittivity leave out. The cell is one of 48 networks that were annealed by switching bonds under a model of springs, with 17 H atoms on chosen sorts of site. The learned potential PET-MAD relaxed the lowest, and r²SCAN chose among eight for a low energy, a clean gap and a usual density. The cell was aged until 47 anneals and pushes with PET-MAD proposed nothing that r²SCAN put 0.01 eV lower. r²SCAN then relaxed its atoms and its period. A real interface has many local structures, and this is only one.", "method": "XPS binding energies by ΔSCF in VASP 6.6.1, with plane waves to 420 eV and PAW potentials, in the screened hybrid HSE06, the meta-GGA r²SCAN and the GGA PBEsol, each self-consistent. A binding energy is the total energy with one core electron taken from one atom, less the ground state's, with the atoms held. The valence electrons relax about the hole. The hole is spherical and has no spin, and the other core electrons are frozen, so there are no multiplets, spin–orbit splittings, satellites or widths. The structures were relaxed beforehand in our DFT code's HSE06. The runs have the one k-point (¼, ¼, ¼). The electron leaves the cell, and the hole's periodic images are removed by this study's own solution of Komsa and Pasquarello's model, with the layers' calculated optical permittivities. That leaves a lone hole at its nearest interface, with the thick layer on each side going on for ever, and with any layer of under 8.5 Å between them as it is. No layer has free carriers. The defect has the lowest form that a search found near its site, from starts that were built by rule or proposed by learned potentials. It's named as it was built, and its bonds show what it became. Only a few of the added and near atoms have a hole. Most near ones were picked for a bond to an added atom or for the largest change of their potential in our DFT code, so they aren't typical. Each charge has the spin that a search for lower electronic states found in our DFT code, and keeps it with the hole. Of the charges that stayed at the defect, those given are up to three that HSE06 has lowest as the Fermi level crosses the gap of amorphous Si₃N₄, with the one at its top, and the neutral one of a bare O vacancy. None under −4 was tried, and those over +4 only for some impurities and added protons. The defect's own images are removed by that model too, with static permittivities, and its cell is lined up with the clean stack at the far atoms. The PAW files are H, N, O and Si_GW. VASP's warning from BRMIX comes once, as a charged cell's run starts from neutral atoms' densities, and is harmless there. Where mixing didn't settle, a run went on by direct minimisation, and any error from FEXCP is that first try's.", "known_errors": "Against measurements, this study's HSE06 values (r²SCAN's at metals) were off on average by 0.32 eV (28.4%) in 55 shifts of atoms at interfaces or defects (with the right sign in 50 of the 51 of 0.3 eV or more), 0.33 eV (12.1%) in 16 shifts between layers (with the right sign in 16 of the 16 of 0.3 eV or more) and 0.42 eV (42% of a typical shift of 1 eV) in 38 lines counted from another element's or from a metal's Fermi level. Our marks are 25% with nine right signs in ten for each of the first two groups, and 0.5 eV for the third. By those, the first misses. Without GeO₂'s values, whose miss led us to change Ge's PAW file, the first group was 0.29 eV (26.6%) off, and the first misses. 49 more measured values have no calculated one. A measured peak's assignment to a bonding is itself often inferred, and some were measured on another shell, as Ga's and Ge's 3d. Of the shifts in the first two groups, Si's 36 were 0.20 eV (10.8%) off. As a test of the frozen core, HSE06's shifts between gas molecules were set against all-electron ΔSCF in PySCF: Si 2p was, on average over 5 shifts, 0.26 eV (12%) too large; N 1s was, on average over 5 shifts, 0.07 eV (2%) off. In r²SCAN, a cell of twice the area moved six shifts in three clean stacks by up to 0.04 eV (4% of a shift of 1 eV), and a 4 × 4 mesh of k-points by up to 0.01. A shift between two layers includes this model's interface dipole. Its error can only be judged from the band offsets, which have the functional's own error too. In our DFT code's HSE06 its barrier for holes from amorphous Si₃N₄ into amorphous SiO₂, as a mean over its interfaces, is 0.03 eV (1%) over one laboratory's measurement. Over this study's defects the size checks average 0.02, 0.03 and 0.07 eV at charges 0, ±1 and ±2 (about 9, 3 and 6% of the initial-state changes), though far-reaching forms have none. At ±3 and ±4, where few have one, the correction for the defect's images averages 0.4 eV (25%). No higher charge has one, so those are the least sure. ", "notes": ["An unpaired electron splits the lines of the atoms that it lies on, and the values are of the mean.", "No value is given where a run didn't converge or gave no result. That is so in HSE06 for Si98 in charge +1.", "No value is given where the hole pulls an empty level under the filled ones, and draws electrons into it, which sudden photoemission need not do. That is so in r²SCAN and PBEsol for Si98 in charge +1 and Si98 in charge 0.", "No value is given where it wasn't run, as r²SCAN's hole had drawn electrons into an empty level. That is so in HSE06 for Si98 in charge 0."], "conventions": "A shift is positive where the binding energy is higher, and counts from a layer's mean line in the clean stack: Si 2p and N 1s from that of the amorphous Si₃N₄. A mean line is that of the layer's regular inner atoms, with their mean initial state and the mean screening of up to three of them. A shift's initial-state part is that of the core's Kohn–Sham level in the ground state, and its final-state part is the rest, which comes from how the hole is screened. Each binding energy is calculated as a difference from the same line in a gas, and put on an absolute scale by the measured Si 2p at 107.3 eV in SiH₄ (as given in Ozaki, arXiv:1607.05544, 2016) and N 1s at 405.56 eV in NH₃ (as given in Huang, J. Chem. Theory Comput., 20, 7990, 2024). A shift uses no measured value. The valence edge of amorphous Si₃N₄ is its bulk's, at the layer's middle in the clean stack, in each functional's own bands, and a crystal's includes spin–orbit coupling. Its distance from this cell's last filled level is our DFT code's, with r²SCAN's for PBEsol. A measurement from the Fermi level is higher by that level's height over the edge. An IAO charge is an atom's charge in our DFT code's intrinsic atomic orbitals, in HSE06, without the hole. Atoms keep their numbers in the clean stack. A depth counts from the plane that divides two layers, which an interface's own atoms can lie on either side of. Both interfaces are Si₃N₄ under SiO₂. Added atoms follow the last. A change is an atom's binding energy with the defect, less its own in the clean stack. Places in Å count from the defect's centre, with z across the layers. A size check is what a cell of twice the area, relaxed again, would add to a line's initial-state part, going by the potential at that atom in our DFT code's HSE06. The values don't include it.", "mean_lines_of_the_clean_stack": [{"line": "Si 2p", "layer": "amorphous Si₃N₄", "inner_atoms": 33, "of_which_a_hole_counts_in_the_mean": 3, "shift_eV": "the zero", "Si 2p binding energy from the valence edge of amorphous Si₃N₄, eV": {"HSE06": 100.48, "r²SCAN": 101.05, "PBEsol": 101.17}, "standard_deviation_of_their_initial_state_shifts_in_PBEsol_eV": 0.27, "slope_of_the_layer's_initial_state_shifts_along_z_in_PBEsol_eV_per_nm": 0.07, "part of the line that is screening by the other layers, in the continuum model, eV": 0.05}, {"line": "N 1s", "layer": "amorphous Si₃N₄", "inner_atoms": 41, "of_which_a_hole_counts_in_the_mean": 3, "shift_eV": "the zero", "N 1s binding energy from the valence edge of amorphous Si₃N₄, eV": {"HSE06": 396.01, "r²SCAN": 396.57, "PBEsol": 396.96}, "standard_deviation_of_their_initial_state_shifts_in_PBEsol_eV": 0.35, "slope_of_the_layer's_initial_state_shifts_along_z_in_PBEsol_eV_per_nm": 0.07, "part of the line that is screening by the other layers, in the continuum model, eV": 0.04}, {"line": "Si 2p", "layer": "amorphous SiO₂", "inner_atoms": 17, "of_which_a_hole_counts_in_the_mean": 3, "shift_eV": {"HSE06": 1.93, "r²SCAN": 1.95, "PBEsol": 1.85}, "Si 2p binding energy from the valence edge of amorphous Si₃N₄, eV": {"HSE06": 102.41, "r²SCAN": 103.0, "PBEsol": 103.02}, "standard_deviation_of_their_initial_state_shifts_in_PBEsol_eV": 0.23, "slope_of_the_layer's_initial_state_shifts_along_z_in_PBEsol_eV_per_nm": -0.15, "part of the line that is screening by the other layers, in the continuum model, eV": -0.1}], "the_same_atoms_in_the_clean_stack": [{"atom": "Si98", "place": "2.4 Å into the amorphous Si₃N₄ from interface 2", "bonds_angstrom": {"H99": 1.474, "N19": 1.756, "N13": 1.783, "N34": 1.793}, "iao_charge": 1.25, "Si 2p shift, eV": {"HSE06": 0.31, "r²SCAN": 0.3, "PBEsol": 0.29}, "parts_of_PBEsol's_shift_eV": {"initial_state": 0.2, "final_state": 0.09}}, {"atom": "N13", "place": "1.4 Å into the amorphous Si₃N₄ from interface 2", "bonds_angstrom": {"Si116": 1.75, "Si98": 1.783, "Si127": 1.787}, "bond_angles_degrees": [112, 112, 122], "iao_charge": -1.09, "N 1s shift, eV": {"HSE06": 0.35, "r²SCAN": 0.34, "PBEsol": 0.33}, "parts_of_PBEsol's_shift_eV": {"initial_state": 0.35, "final_state": -0.02}}], "with_the_defect": [{"charge": "+1", "net_spin_moment_mu_B": 0, "Fermi levels at which our DFT code's HSE06 has it lowest of the charges that stayed at the defect, in eV over the valence edge of amorphous Si₃N₄ where that layer comes nearest, in a gap of 4.44 eV": [0.0, 1.11], "place": "2.5 Å into the amorphous Si₃N₄ from interface 2", "atoms_with_a_hole": [{"atom": "Si98", "which": "0.0 Å from the defect's centre", "place": "2.5 Å into the amorphous Si₃N₄ from interface 2", "bonds_angstrom": {"N19": 1.687, "N34": 1.699, "N13": 1.701}, "bond_angles_degrees": [110, 119, 130], "iao_charge": 1.52, "size_check_eV": -0.03}, {"atom": "N13", "which": "1.7 Å from the defect's centre", "place": "1.3 Å into the amorphous Si₃N₄ from interface 2", "bonds_angstrom": {"Si98": 1.701, "Si116": 1.806, "Si127": 1.842}, "bond_angles_degrees": [99, 110, 131], "iao_charge": -1.06, "N 1s shift, eV": {"HSE06": 1.78, "r²SCAN": 1.72, "PBEsol": 1.58}, "parts_of_PBEsol's_shift_eV": {"initial_state": 1.76, "final_state": -0.18}, "change_eV": {"HSE06": 1.43, "r²SCAN": 1.38, "PBEsol": 1.25}, "parts_of_PBEsol's_change_eV": {"initial_state": 1.41, "final_state": -0.16}, "size_check_eV": -0.02}], "near_atoms_angstrom": {"Si98": [0.0, 0.0, 0.0], "N19": [0.68, -0.45, 1.47], "N34": [-1.6, 0.56, -0.01], "N13": [1.22, 0.17, -1.17], "N36": [1.36, 2.05, 0.98], "Si103": [0.64, 1.17, 2.29], "Si116": [1.82, 1.82, -0.73], "Si131": [2.38, -0.96, 1.5], "Si118": [-2.33, 1.36, 1.49], "N54": [-1.04, 1.57, 2.58], "Si159": [-3.02, 0.3, -1.04], "Si127": [2.63, -0.92, -1.63], "N42": [3.11, -1.33, -0.01], "H91": [0.26, 2.84, -2.21], "N90": [1.15, 3.01, -1.76], "O254": [-3.17, -1.24, -1.52], "H95": [-0.75, 3.85, 0.6]}, "PBEsol's initial-state changes of the near atoms' lines, with no hole, eV": {"Si98 2p": 1.94, "N19 1s": 1.26, "N34 1s": 1.29, "N13 1s": 1.41, "N36 1s": 1.04, "Si103 2p": 0.95, "Si116 2p": 0.97, "Si131 2p": 0.69, "Si118 2p": 0.76, "N54 1s": 0.67, "Si159 2p": 0.72, "Si127 2p": 0.78, "N42 1s": 0.63, "N90 1s": 0.67, "O254 1s": 0.55}}, {"charge": "0", "net_spin_moment_mu_B": 1, "hirshfeld_spins_in_dft's_HSE06": {"Si98": 0.64}, "Fermi levels at which our DFT code's HSE06 has it lowest of the charges that stayed at the defect, in eV over the valence edge of amorphous Si₃N₄ where that layer comes nearest, in a gap of 4.44 eV": [1.12, 2.54], "place": "2.4 Å into the amorphous Si₃N₄ from interface 2", "atoms_with_a_hole": [{"atom": "Si98", "which": "0.0 Å from the defect's centre", "place": "2.4 Å into the amorphous Si₃N₄ from interface 2", "bonds_angstrom": {"N19": 1.762, "N13": 1.794, "N34": 1.8}, "bond_angles_degrees": [101, 110, 119], "iao_charge": 1.08, "size_check_eV": 0.0}, {"atom": "N13", "which": "1.8 Å from the defect's centre", "place": "1.3 Å into the amorphous Si₃N₄ from interface 2", "bonds_angstrom": {"Si116": 1.753, "Si127": 1.785, "Si98": 1.794}, "bond_angles_degrees": [112, 112, 122], "iao_charge": -1.08, "N 1s shift, eV": {"HSE06": 0.32, "r²SCAN": 0.31, "PBEsol": 0.3}, "parts_of_PBEsol's_shift_eV": {"initial_state": 0.44, "final_state": -0.14}, "change_eV": {"HSE06": -0.02, "r²SCAN": -0.03, "PBEsol": -0.03}, "parts_of_PBEsol's_change_eV": {"initial_state": 0.09, "final_state": -0.12}, "size_check_eV": 0.0}], "near_atoms_angstrom": {"Si98": [0.0, 0.0, 0.0], "N19": [0.79, -0.04, 1.57], "N13": [1.34, 0.56, -1.05], "N34": [-1.52, 0.96, 0.09], "Si103": [0.7, 1.56, 2.33], "Si116": [1.88, 2.17, -0.6], "Si131": [2.46, -0.54, 1.61], "N36": [1.48, 2.48, 1.09], "Si159": [-2.91, 0.7, -0.92], "Si127": [2.71, -0.49, -1.5], "Si118": [-2.22, 1.74, 1.54], "N42": [3.21, -0.94, 0.11], "N54": [-0.96, 1.98, 2.67], "O254": [-3.09, -0.84, -1.42], "H75": [-3.28, -1.4, 0.87], "H91": [0.3, 3.24, -2.02], "N90": [1.22, 3.39, -1.64]}, "PBEsol's initial-state changes of the near atoms' lines, with no hole, eV": {"Si98 2p": 0.17, "N19 1s": 0.1, "N13 1s": 0.09, "N34 1s": 0.08, "Si103 2p": 0.02, "Si116 2p": 0.02, "Si131 2p": 0.01, "N36 1s": 0.02, "Si159 2p": 0.0, "Si127 2p": -0.01, "Si118 2p": 0.0, "N42 1s": 0.0, "N54 1s": 0.02, "O254 1s": 0.0, "N90 1s": 0.01}}, {"charge": "−1", "net_spin_moment_mu_B": 0, "Fermi levels at which our DFT code's HSE06 has it lowest of the charges that stayed at the defect, in eV over the valence edge of amorphous Si₃N₄ where that layer comes nearest, in a gap of 4.44 eV": [2.55, 4.44], "place": "2.3 Å into the amorphous Si₃N₄ from interface 2", "atoms_with_a_hole": [{"atom": "Si98", "which": "0.0 Å from the defect's centre", "place": "2.3 Å into the amorphous Si₃N₄ from interface 2", "bonds_angstrom": {"N19": 1.869, "N13": 1.925, "N34": 1.971}, "bond_angles_degrees": [93, 101, 108], "iao_charge": 0.57, "Si 2p shift, eV": {"HSE06": -1.9, "r²SCAN": -1.93, "PBEsol": -1.72}, "parts_of_PBEsol's_shift_eV": {"initial_state": -1.59, "final_state": -0.13}, "change_eV": {"HSE06": -2.21, "r²SCAN": -2.24, "PBEsol": -2.01}, "parts_of_PBEsol's_change_eV": {"initial_state": -1.79, "final_state": -0.22}, "size_check_eV": 0.04}, {"atom": "N13", "which": "1.9 Å from the defect's centre", "place": "1.3 Å into the amorphous Si₃N₄ from interface 2", "bonds_angstrom": {"Si116": 1.715, "Si127": 1.739, "Si98": 1.925}, "bond_angles_degrees": [113, 115, 119], "iao_charge": -1.08, "N 1s shift, eV": {"HSE06": -1.15, "r²SCAN": -1.13, "PBEsol": -1.06}, "parts_of_PBEsol's_shift_eV": {"initial_state": -0.86, "final_state": -0.2}, "change_eV": {"HSE06": -1.5, "r²SCAN": -1.47, "PBEsol": -1.39}, "parts_of_PBEsol's_change_eV": {"initial_state": -1.21, "final_state": -0.18}, "size_check_eV": 0.02}], "near_atoms_angstrom": {"Si98": [0.0, 0.0, 0.0], "N19": [0.84, 0.25, 1.65], "N13": [1.42, 0.86, -0.98], "N34": [-1.5, 1.27, 0.16], "Si131": [2.48, -0.25, 1.67], "Si103": [0.72, 1.83, 2.35], "Si127": [2.75, -0.18, -1.41], "Si116": [1.9, 2.44, -0.53], "Si159": [-2.86, 1.01, -0.84], "H75": [-2.93, -1.14, 0.86], "N42": [3.27, -0.65, 0.19], "Si118": [-2.17, 2.03, 1.58], "N36": [1.52, 2.78, 1.16], "O254": [-3.06, -0.53, -1.36], "N54": [-0.92, 2.28, 2.73], "N74": [-3.13, -1.91, 1.48], "N61": [2.53, -1.5, -2.65]}, "PBEsol's initial-state changes of the near atoms' lines, with no hole, eV": {"Si98 2p": -1.79, "N19 1s": -1.07, "N13 1s": -1.21, "N34 1s": -1.18, "Si131 2p": -0.7, "Si103 2p": -0.79, "Si127 2p": -0.8, "Si116 2p": -0.81, "Si159 2p": -0.78, "N42 1s": -0.65, "Si118 2p": -0.8, "N36 1s": -0.67, "O254 1s": -0.64, "N54 1s": -0.61, "N74 1s": -0.45, "N61 1s": -0.53}}], "agreement_of_the_functionals_on_the_changes": {"margin": 0.1, "all methods": {"on_each_atom's_sign": {"agree": 3, "disagree": 0, "too_close_to_tell": 1}, "on_each_pair's_order": {"agree": 6, "disagree": 0}}, "r²SCAN against HSE06": {"on_each_atom's_sign": {"agree": 3, "disagree": 0, "too_close_to_tell": 1}, "on_each_pair's_order": {"agree": 6, "disagree": 0}, "mean_difference": -0.015, "mean_absolute_difference_as_percent_of_the_mean_size": 2.3, "mean_absolute_difference_in_changes_between_atoms_as_percent_of_their_mean_size": 2.1}, "PBEsol against HSE06": {"on_each_atom's_sign": {"agree": 3, "disagree": 0, "too_close_to_tell": 1}, "on_each_pair's_order": {"agree": 6, "disagree": 0}, "mean_difference": 0.03, "mean_absolute_difference_as_percent_of_the_mean_size": 9.7, "mean_absolute_difference_in_changes_between_atoms_as_percent_of_their_mean_size": 10.2}}, "median minutes for one hole on 32 CPUs, with each functional starting from the last one's orbitals": {"PBEsol": 3.2, "r²SCAN": 4.1, "HSE06": 16.0}, "run_times": ["single points of the ground state in VASP, in PBEsol, then r²SCAN, then HSE06, 4 runs (263 to 264 atoms): 2,344 to 2,723 s each on 32 vCPUs (AMD EPYC).", "single points with a core hole in VASP, in PBEsol, then r²SCAN, then HSE06, 16 runs (263 to 264 atoms): 908 to 5,210 s each on 32 vCPUs (AMD EPYC, Intel Xeon).", "single points with a core hole in VASP, in PBEsol, then r²SCAN, 2 runs (263 atoms): 1,004 to 1,728 s each on 32 vCPUs (AMD EPYC)."]}